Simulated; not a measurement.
{"formula": "Ga2V4O9", "space_group": "C2/c", "property": "dielectric response", "method": {"name": "r²SCAN+U (U = 1 eV on V) finite displacements for the vibrations and the Born charges, by forces and Berry phases, and HSE06 perturbation theory for the electronic permittivity, at 0 K, in its magnetic order", "program": "dft", "known_error": "In our tests of this method on magnetic insulators in which HSE06 gave a value, most of them with a U, the electronic permittivity was typically 5% from the measured one (12 crystals, whose mean errors reached 10%), and the static one typically 7% (15, many measured at room temperature, whose mean errors reached 21%)."}, "notes": ["Perturbation theory here doesn't take r²SCAN with spin, so the electronic permittivity is HSE06's, on the same structure.", "The indices and the reflectance, at normal incidence, hold well below the gap and above the vibrations, and the polarisability is by Clausius and Mossotti's relation. A single permittivity is a mean over directions, and the single index and the reflectance follow from the mean electronic permittivity. The principal indices are listed lowest first, and the birefringence is their spread.", "Tensors have x along a and y in the plane of a and b, and a Born tensor is that of the atom at its site's listed position, with a row for each direction of the field. An element's sites are numbered in the structure's order.", "The listed frequencies are harmonic, at Γ and transverse, with each degenerate set given once. Stability away from Γ wasn't calculated.", "The remaining notes are on the crystal's structure and ground state.", "In our tests on oxides, the gap in r²SCAN with a U missed measured ones by 0.5 eV on average, and was about as often too wide as too narrow.", "r²SCAN+U can choose the wrong magnetic order, or give one to a crystal that really has none.", "With a U, an order of the d orbitals can distort a crystal far more than it really does."], "caution": "Some of these results are doubtful; see the notes after them.", "structure": {"cell": {"a": 8.75, "b": 5.021, "c": 13.68, "beta": 90.66}, "sites": [["Ga", "8f", 0.0005, 0.0048, 0.1468], ["V", "8f", 0.1652, 0.4918, 0.8135], ["V", "8f", 0.1646, 0.4995, 0.517], ["O", "4e", 0, 0.3004, 0.25], ["O", "8f", 0.0105, 0.3384, 0.9156], ["O", "8f", 0.1514, 0.1473, 0.7529], ["O", "8f", 0.1656, 0.2014, 0.4157], ["O", "8f", 0.179, 0.1506, 0.0842]], "relaxed_in": "r²SCAN+U (U = 1 eV on V)", "starting_structure": "a calculated one from the Alexandria database"}, "values": {"static_permittivity": 16.4, "electronic_permittivity": 4.95, "ionic_permittivity": 11.4, "refractive_index": 2.23, "principal_refractive_indices": [2.172, 2.234, 2.269], "birefringence": 0.097, "reflectance_below_the_gap": 0.144, "electronic_polarisability_Å3_per_formula_unit": 20.4, "static_permittivity_tensor": [[16.8, 0, 1.2], [0, 15.7, 0], [1.2, 0, 16.6]], "electronic_permittivity_tensor": [[4.99, 0, 0], [0, 5.15, 0], [0, 0, 4.72]], "born_charges_e": [{"site": "Ga", "mean": 3.45, "tensor": [[3.48, -0.2, -0.02], [-0.17, 3.45, -0.23], [0.12, 0.02, 3.41]]}, {"site": "V1", "mean": 3.73, "tensor": [[3.79, 0.07, 0.16], [-0.01, 4.09, 0.09], [0.35, 0.26, 3.3]]}, {"site": "V2", "mean": 3.65, "tensor": [[3.71, 0.12, -0.13], [-0.42, 3.69, -0.04], [-0.23, 0.2, 3.56]]}, {"site": "O1", "mean": -2.59, "tensor": [[-3.14, 0, -1.09], [0, -2.46, 0], [-1.08, 0, -2.18]]}, {"site": "O2", "mean": -2.31, "tensor": [[-2.92, 0.24, 0.7], [-0.23, -1.66, -0.11], [0.68, -0.55, -2.36]]}, {"site": "O3", "mean": -2.47, "tensor": [[-2.33, -0.07, 0.26], [-0.1, -2.8, -0.75], [0.11, -0.96, -2.28]]}, {"site": "O4", "mean": -2.46, "tensor": [[-2.19, 0.22, -0.62], [0.49, -2.93, 0.22], [-0.53, 0.09, -2.25]]}, {"site": "O5", "mean": -2.28, "tensor": [[-1.95, 0.06, 0.21], [0.48, -2.62, 0.37], [0.04, 0.81, -2.28]]}], "infrared_active_frequencies_cm-1": [95, 96, 173, 179, 189, 213, 216, 253, 255, 272, 282, 290, 309, 312, 317, 318, 336, 337, 362, 365, 380, 398, 405, 419, 419, 431, 445, 454, 466, 468, 496, 525, 534, 542, 558, 567, 581, 589, 606, 608, 677, 688], "permittivity_that_each_adds": [0.04, 0.11, 0.53, 0.0, 0.0, 0.26, 0.02, 0.03, 0.08, 0.69, 0.32, 0.18, 0.01, 0.21, 0.05, 1.81, 0.67, 1.24, 0.06, 0.57, 0.25, 0.02, 0.05, 0.14, 0.0, 0.01, 1.19, 1.14, 0.14, 0.19, 0.67, 0.24, 0.18, 0.15, 0.07, 0.06, 0.03, 0.0, 0.02, 0.0, 0.01, 0.0], "other_optical_frequencies_cm-1": [97, 108, 159, 174, 176, 201, 202, 235, 242, 250, 259, 277, 282, 295, 304, 307, 322, 327, 335, 345, 349, 354, 371, 378, 378, 394, 416, 422, 428, 434, 435, 441, 457, 522, 536, 552, 566, 584, 586, 587, 609, 620, 665, 671, 676], "highest_polar_longitudinal_frequency_cm-1": 742}, "ground_state": {"method": "r²SCAN+U", "program": "dft", "energy_above_hull_meV_per_atom": 34, "magnetic_order": "antiferromagnetic"}, "notes_on_the_results": {"notes": ["Of the 11.4 that the ions add to the mean permittivity, 1.81 comes from the vibration at 318 cm⁻¹ (kinetic energy 61% O and 32% V), 1.24 from that at 337 cm⁻¹ (72% O and 26% V) and 1.19 from that at 445 cm⁻¹ (80% O and 16% V). The lowest vibration that adds 0.1 or more is at 96 cm⁻¹ (39% V, 35% Ga and 26% O), and adds 0.11. The polar vibrations' mean frequency, weighted by what each adds and taken over inverse squares, is 312 cm⁻¹.", "The lowest optical vibration's kinetic energy is 44% V, 33% Ga and 23% O, and the highest one's 82% O and 16% V.", "Where the gap without exact exchange is narrow or closed, as it is here, HSE06's electronic permittivity can be far off.", "The structure's symmetry forbids piezoelectricity.", "For comparison, the crystal was relaxed again and calculated wholly in PBEsol, with a U of 2.4 eV on V. Its volume there is 0.3% smaller. Its gap on the k-mesh is then 0.99 eV. That gives a mean electronic permittivity of 6.69 and a static one of 18.0, with the lowest vibration at 93 cm⁻¹. That relaxation, and any run in PBEsol with phonons or Berry phases, count in this record's times, but not in its values.", "The remaining notes are on the crystal's structure and ground state.", "The crystal's relaxation began in space group P-3c1 with 30 atoms in the primitive cell, and didn't keep that symmetry.", "Against the structure on which the magnetic orders were first compared, the lowest one's relaxation shifts atoms by up to 0.05 Å."]}, "run_times": {"this_property": ["r²SCAN+U finite-difference Γ-point phonons with their ground state (60 atoms, 36 k-points, spin-polarised): 85 min on 16 vCPUs (AMD EPYC).", "r²SCAN+U single point with Berry-phase polarisation, 46 runs (60 atoms, 120 k-points, spin-polarised): 92 s to 8.1 min each on 16 vCPUs (AMD EPYC), summing to 4.9 h.", "HSE06 single point (60 atoms, 16 k-points, spin-polarised): 2.1 h on 16 vCPUs (AMD EPYC).", "HSE06 DFPT permittivity and Born charges with their ground state (60 atoms, 16 k-points, further k-points of its own for the field's response, spin-polarised): 34 min on 32 vCPUs (AMD EPYC).", "PBEsol+U single point, 3 runs (60 atoms, spin-polarised): from 15 s (16 k-points) to 40 s (60 k-points) on 16 vCPUs (AMD EPYC), summing to 72 s.", "PBEsol+U search for the lowest filling of the orbitals (60 atoms, 6 k-points, spin-polarised, light settings): 2.5 min on 16 vCPUs (AMD EPYC).", "PBEsol+U relaxation (60 atoms, 16 k-points, spin-polarised, 7 steps): 23 s on 16 vCPUs (AMD EPYC).", "PBEsol+U single point with band energies, 2 runs (60 atoms, 60 k-points, spin-polarised): 49 s (bands at 27 k-points) and 2.1 min (bands at 83 k-points) on 16 vCPUs (AMD EPYC).", "PBEsol+U DFPT Γ-point phonons, permittivity and Born charges with their ground state (60 atoms, 36 k-points, further k-points of its own for the field's response, spin-polarised): 42 min on 16 vCPUs (AMD EPYC).", "Together these used 167 vCPU-hours."]}}